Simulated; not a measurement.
{"formula": "Zr2TiZnC", "space_group": "P4/mmm", "property": "magnetic ground state among collinear orders", "method": {"name": "r²SCAN", "program": "dft", "known_error": "On metals with no moment on V to Ni or in an f shell in our tests, it told rightly whether a magnet has a net moment or is an antiferromagnet in 4 of 7, gave moments to 7 of 18 that have no magnetic order, and made weak magnets' moments several times too large. Its competing phases and elements may have used any of our builds. Put on one zero, their energies agreed within 0.13 meV per atom in nine of ten, but about one magnetic run in fifty ended in another state."}, "notes": ["The moments are spins alone, and a site's is that within a sphere whose radius is about 0.4 of its atom's shortest bond."], "caution": "Some of these results are doubtful; see the notes after them.", "values": {"magnetic_order": "antiferromagnetic", "kind_of_order_is_decided_in_this_method": true, "net_moment_μB_per_formula_unit": 0.0, "site_moments_μB": {"Ti": [0.38, -0.38]}, "list_of_orders": [{"order": "the ground state's order (spins opposed in all of the Ti–Ti pairs at 4.18 Å and all at 4.51 Å)", "energy_meV_per_magnetic_atom": -21}, {"order": "spins opposed in none of the Ti–Ti pairs at 4.18 Å and all at 4.51 Å", "energy_meV_per_magnetic_atom": -6.0}, {"order": "spins opposed in none of the Ti–Ti pairs at 4.18 Å and half at 4.51 Å", "energy_meV_per_magnetic_atom": -4.1}, {"order": "no moments", "energy_meV_per_magnetic_atom": 0}]}, "structure": {"cell": {"a": 4.513, "c": 4.172}, "sites": [["Zr", "2e", 0, 0.5, 0.5], ["Ti", "1a", 0, 0, 0], ["Zn", "1c", 0.5, 0.5, 0], ["C", "1b", 0, 0, 0.5]], "relaxed_in": "r²SCAN", "starting_structure": "a calculated one from the Alexandria database"}, "ground_state": {"method": "r²SCAN", "program": "dft", "energy_above_hull_meV_per_atom": 73}, "notes_on_the_results": {"notes": ["By their coarse meshes of k-points, the list's energies can be several meV off.", "Spins are opposed in all of the Ti–Ti pairs at 4.17 Å and in all at 4.51 Å. The spins form alternating (111) layers, 2.5 Å apart. Only some starts reach its moments, and DFT often gives such a metal moments that the real one lacks, so this one's may not be real.", "This is the lowest state found from nine collinear starts. The list's distances and energies, per Ti, are from rougher runs with fewer k-points, on the structure relaxed from parallel spins. With the two compared states relaxed and with the full k-points, this state lies 17.2 meV per Ti below the state without moments."]}}